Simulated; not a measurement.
{"formula": "Sc8As4PS3", "space_group": "R-3m", "property": "electron–phonon coupling and superconductivity", "method": {"name": "Harmonic phonons and their coupling to the electrons by linear response in r²SCAN, without spin–orbit coupling, and then the isotropic Eliashberg equations, with an assumed μ* of 0.13, the conventional value (arXiv:cond-mat/9604124), which we take at the phonons' root mean square energy", "program": "dft", "known_error": "In our tests on 39 superconductors it gave 0.3 to 5.5 times the measured transition temperature, and typically 1.3 times, on 20 its λ was typically 1.5 times the value inferred from experiment, and a few metals that hardly superconduct, or don't, got transitions of up to 12 K."}, "notes": ["The mesh of phonons stands for a supercell 13 Å wide. The electrons' smearing of 0.4 eV, with which the phonons were calculated, can hide a weak charge-density wave. For the sums over the Fermi surface, the phonons and their coupling were interpolated onto a much denser mesh.", "A transition temperature of zero means that none was found down to 0.1 K."], "caution": "Some of these results are doubtful; see the notes after them.", "structure": {"cell": {"a": 7.581, "c": 18.561}, "sites": [["Sc", "6c", 0, 0, 0.25], ["Sc", "18h", 0.1648, 0.8352, 0.5821], ["As", "3a", 0, 0, 0], ["As", "9e", 0.5, 0, 0], ["P", "3b", 0, 0, 0.5], ["S", "9d", 0.5, 0, 0.5]], "relaxed_in": "r²SCAN", "starting_structure": "a calculated one from the Alexandria database"}, "values": {"electron_phonon_coupling_lambda": 0.25, "lambda_by_the_element_that_moves": {"Sc": 0.13, "As": 0.06, "P": 0.01, "S": 0.04}, "three_lowest_branches_share_of_lambda_percent": 4, "most_strongly_coupled_share_of_the_zone_that_gives_half_of_lambda_percent": 46, "superconducting_temperature_K": 0.0, "superconducting_temperature_at_other_mu_star_K": {"0.10": 0, "0.16": 0}, "superconducting_temperature_anisotropic_K": 0.0, "sommerfeld_coefficient_with_phonon_enhancement_mJ_per_K2_per_mol_of_formula_units": 14, "states_of_both_spins_at_fermi_level_per_eV_per_atom": 0.3, "plasma_energy_eV": 4.4, "root_mean_square_fermi_speed_1e6_m_per_s": 0.69, "coupling_weighted_logarithmic_mean_phonon_energy_meV": 25, "coupling_weighted_root_mean_square_phonon_energy_meV": 27, "lambda_times_mean_square_phonon_energy_meV2": 180, "phonon_energy_below_which_half_of_lambda_lies_meV": 28, "highest_phonon_energy_meV": 40}, "ground_state": {"method": "r²SCAN", "program": "dft", "energy_above_hull_meV_per_atom": 7, "magnetic_order": "none"}, "notes_on_the_results": {"notes": ["With an eighth of the points on the mesh for the Fermi surface, λ comes out 2% lower. The full mesh's density of states is within 3% of the converged one. The phonons' own mesh wasn't refined. The phonons were calculated directly at none of the wavevectors that would double the primitive cell, so an instability there could be missed."]}, "run_times": {"this_property": ["r²SCAN single point (16 atoms, 3×3×3 k-mesh): 10 s on 4 vCPUs (Intel Xeon).", "r²SCAN single point (16 atoms, 7×7×7 k-mesh): 5 s on 16 vCPUs (AMD EPYC).", "r²SCAN relaxation (16 atoms, 5×5×5 k-mesh, 2 steps): 4 s on 16 vCPUs (AMD EPYC).", "r²SCAN DFPT electron–phonon coupling with its ground state, Boltzmann resistivity and Eliashberg equations (16 atoms, 243 k-points, 9-point q-mesh, 4,608-point fine k- and q-mesh): 2.6 h on 60 vCPUs (Intel Xeon).", "Together these used 154 vCPU-hours."]}}